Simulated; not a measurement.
{"reaction": "Y(OiPr)3 + H2O → Y(OH)(OiPr)2 + iPrOH", "what": "Exchange of OiPr in triisopropoxoyttrium with H2O, in the gas", "ligands": {"OiPr": "isopropoxo", "OH": "hydroxo"}, "about": "Each species is calculated as one uncharged molecule in vacuum, in its lowest form found, whatever its form in a real solid, liquid or vapour. Molecules are chosen to fill series, and some have never been made.", "series": ["Exchange of OiPr in M(OiPr)3 with H2O, in the gas", "Exchange of X in YX3 with H2O, in the gas"], "method": {"program": "The DFT code, in Gaussian basis sets, with all electrons and scalar relativity (X2C).", "structures": "Shapes, conformers and spins were searched with the learned potential OrbMol-v2. The lowest few of each spin were then relaxed in PBE0-D3(BJ), which also gave the harmonic vibrations. That used x2c-TZVPPall on C and H, and the energies' basis on other atoms.", "energies": "Single points on those structures, each with a search for lower electronic states, in x2c-TZVPPall (quadruple zeta from K on) with added diffuse functions, and with no counterpoise correction. Open shells are unrestricted, and so is a singlet where that lowers it. Each species has the spin that is lowest in ωB97M-V, which is the main method. ωB97M(2) is a double hybrid.", "CCSD(T)": "On restricted Hartree–Fock orbitals, in x2c-TZVPPall, plus MP2's change on going to x2c-QZVPPall with added diffuse functions. Hf to Hg instead have cc-pwCVTZ-PP and cc-pwCVQZ-PP, with core potentials. The valence is correlated, with any shells just under it, and the rest is frozen. It isn't extrapolated to a complete basis.", "thermal_terms": "An ideal gas at 1 bar, of rigid rotors with PBE0-D3(BJ)'s unscaled harmonic vibrations. The entropy of modes under about 100 cm⁻¹ is damped by Grimme's formula. Only one conformer counts, so entropies and free energies of floppy molecules are rough. All the methods share these terms, and the spin–orbit shift.", "charges_and_bond_orders": "Intrinsic charges and spin populations come from the DFT code's own form of intrinsic atomic orbitals, and bond orders are Wiberg–Mayer indices in similar orbitals.", "spin_orbit_coupling": "Its shift is that of self-consistent two-component PBE0, in a triple-zeta basis with spin–orbit core potentials on heavy atoms. A light degenerate radical has its first-order lowering instead, and a free F, Cl or Br atom has its hydride's shift plus that lowering (an atom's from the DFT code's built-in PBE atom)."}, "check_against_measurements": "This reaction counts as unchecked, as the check had too few cases like it. On 30 measured exchange enthalpies (nearly all the mean, per ligand, of replacing all of a centre's halides, methyls or hydrides with HF or water), ωB97M-V is off by a mean of 5 kJ/mol (11%), and passes the marks that were set beforehand.", "check_of_the_search": "Of 139 random reactions that were searched again, with 2.5 times the effort and other random starts, 0 of 263 species and 2 of 32 saddles came out over 4 kJ/mol lower. The largest fall in a barrier was 41 kJ/mol (13%). The reaction enthalpies moved by a mean of 0.1 kJ/mol (0.04%). That leaves out 1 whose repeat hadn't ended.", "products_less_reactants": {"enthalpy_at_298_K_kJ_per_mol": {"ωB97M-V": 5.1, "PBE0-D3(BJ)": 7.8, "r²SCAN-D4": 6.6, "ωB97M(2)": 7.3, "CCSD(T)": 10.1}, "agreement": "The 5 values agree on its sign. They span 5 kJ/mol, or 97% of ωB97M-V's.", "its_parts_kJ_per_mol": {"ωB97M-V electronic energy": 4.7, "spin–orbit shift": 0.0, "PBE0-D3(BJ) zero-point energy": 4.3, "heating to 298 K": -3.9}, "PBE0-D3(BJ)_entropy_at_298_K_J_per_mol_K": 22, "ωB97M-V_Gibbs_energy_at_1_bar_kJ_per_mol": {"298 K": -2, "500 K": -8, "700 K": -16}, "D3(BJ)_dispersion's_part_of_PBE0's_value_kJ_per_mol": 4.3}, "barrier": {"path": "One step, in the reactant's spin, in which one molecule of the co-reactant binds to the centre, and passes a hydrogen to the leaving ligand's donor atom. No other mechanism was searched, and one may be faster. Any complex of the two reactants isn't calculated here. Where a Lewis acid meets a base such as NH3 or H2O, the barrier from their complex can be higher by 100 kJ/mol or more.", "search": "It's the lowest found in 48 tries with the learned potential OrbMol-v2, refined in PBE0-D3(BJ). Only the potential's own saddle, which lies close by, was followed downhill to both sides.", "check_against_measurements": "This kind of step is unchecked, as the check had no such case. A check on 9 measured activation energies (of β-hydride elimination from alkyls of B, Al and Ga, and of the decay of SiH4, Si2H6 and GeH4) missed its marks, as only 5 gave a saddle in PBE0. With ωB97M-V added for such saddles, 9 of the same cases give one, and ωB97M-V is off by a mean of 10 kJ/mol (6.3%), and most on Si2H6, whose saddle lies under its products. Its changes between like molecules are 83% off, and too few are clear for a verdict.", "notes": ["The saddle lies below the separate reactants, which first bind to each other.", "In enthalpy the saddle lies below the separate products, so parting those takes more than this barrier."], "from_the_separate_reactants_to_the_saddle_without_tunnelling": {"enthalpy_at_298_K_kJ_per_mol": {"ωB97M-V": -80.8, "PBE0-D3(BJ)": -84.8, "r²SCAN-D4": -88.8, "ωB97M(2)": -79.2, "CCSD(T)": -81.4}, "agreement": "The 5 values agree on its sign. They span 10 kJ/mol, or 12% of ωB97M-V's.", "its_parts_kJ_per_mol": {"ωB97M-V electronic energy": -74.4, "spin–orbit shift": 0.0, "PBE0-D3(BJ) zero-point energy": -1.0, "heating to 298 K": -5.4}, "PBE0-D3(BJ)_entropy_at_298_K_J_per_mol_K": -175, "ωB97M-V_Gibbs_energy_at_1_bar_kJ_per_mol": {"298 K": -29, "500 K": 8, "700 K": 44}, "D3(BJ)_dispersion's_part_of_PBE0's_value_kJ_per_mol": -12.9}, "saddle_in_PBE0-D3(BJ)": {"imaginary_wavenumber_cm⁻¹": 833, "breaking": [{"bond": "O–H", "length_Å": 1.197, "order": 0.42}, {"bond": "Y–O", "length_Å": 2.229, "order": 0.46}], "forming": [{"bond": "O–H", "length_Å": 1.233, "order": 0.39}, {"bond": "Y–O", "length_Å": 2.276, "order": 0.41}], "moving_hydrogen's_intrinsic_charge_e": 0.37, "centre's_intrinsic_charge_e": 1.41, "atoms_Å": "Y 0.000 0.000 0.000; C -3.859 -1.517 0.012; C -3.385 -0.093 0.254; C -3.912 0.856 -0.809; O -1.996 -0.050 0.299; H -3.507 -1.866 -0.962; H -3.463 -2.184 0.779; H -4.949 -1.581 0.026; H -3.778 0.234 1.230; H -3.565 1.873 -0.618; H -5.004 0.863 -0.831; H -3.549 0.551 -1.794; C 1.563 -3.356 -1.144; C 2.141 -2.678 0.082; C 3.435 -1.949 -0.235; O 1.182 -1.789 0.610; H 2.254 -4.099 -1.546; H 1.372 -2.616 -1.928; H 0.624 -3.855 -0.899; H 2.345 -3.446 0.841; H 3.262 -1.192 -1.004; H 4.193 -2.644 -0.602; H 3.829 -1.451 0.653; C 2.241 0.696 -3.509; C 0.921 1.267 -3.018; C -0.216 0.947 -3.974; O 0.633 0.785 -1.746; H 3.042 0.934 -2.808; H 2.170 -0.392 -3.591; H 2.508 1.097 -4.489; H 1.024 2.362 -2.964; H -0.028 1.358 -4.968; H -0.331 -0.137 -4.067; H -1.154 1.360 -3.600; O 1.354 0.201 1.819; H 1.490 -0.925 1.434; H 1.259 0.297 2.764"}}, "rates": {"method": "Transition-state theory for this one path, with no tunnelling or recrossing, for a free precursor molecule in 100 Pa of the co-reactant. It's capped where the step or its reverse would outrun the collisions of hard spheres 5 Å across. Where the two bind by over about 90 kJ/mol, most of the precursor can be held as their complex, and reacts more slowly than this. It's the forward rate alone, in the high-pressure limit, so a small molecule at a reactor's pressure can be far slower, and a surface far faster. The rates aren't checked against measurements, and an error of 10 kJ/mol changes one 8-fold at 300 °C. The methods share their entropies, whose error can be tenfold too, and isn't in the spread.", "200 °C": "In every method it's at the cap that the reactants' meeting sets, 10^7.0 per s, so the energies don't limit it.", "300 °C": "In every method it's at the cap that the reactants' meeting sets, 10^6.9 per s, so the energies don't limit it.", "400 °C": "In every method it's at the cap that the reactants' meeting sets, 10^6.9 per s, so the energies don't limit it."}, "species": [{"species": "Y(OiPr)3", "name": "triisopropoxoyttrium", "formula": "C9H21O3Y", "spin": "singlet", "starts_relaxed": {"by the learned potential": 48, "by DFT, until clearly higher": 2}, "in_PBE0-D3(BJ)": {"bonds_to_the_centre": [{"ligand": "OiPr", "count": 3, "distances_Å": {"Y–O": 2.026}, "bond_order": 0.89, "relaxed_force_constant_N_per_m": 291, "ligand's_intrinsic_charge_e": -0.47}], "angles_degrees": {"O–Y–O": [120]}, "centre's_charge_e": {"intrinsic": 1.41, "Bader": 2.24}, "dipole_moment_D": 0.16, "highest_filled_level_eV": -7.1, "orbital_gap_eV": 5.73, "zero_point_energy_kJ_per_mol": 766.5, "entropy_at_298_K_J_per_mol_K": 629, "strongest_harmonic_infrared_bands_[cm⁻¹,km/mol]": [[545, 180], [1038, 434], [1205, 1063], [2967, 182], [3121, 148]], "atoms_Å": "Y 0.000 0.000 0.000; C -3.781 -1.274 1.225; C -3.213 0.133 1.153; C -4.048 1.026 0.251; O -1.893 0.099 0.715; H -3.795 -1.723 0.228; H -3.165 -1.900 1.874; H -4.801 -1.272 1.614; H -3.233 0.559 2.168; H -3.622 2.030 0.210; H -5.077 1.102 0.609; H -4.065 0.621 -0.764; C 1.578 -3.814 0.651; C 2.138 -2.455 1.034; C 3.506 -2.221 0.415; O 1.255 -1.448 0.655; H 2.234 -4.623 0.982; H 1.472 -3.882 -0.435; H 0.595 -3.961 1.102; H 2.250 -2.431 2.129; H 3.433 -2.255 -0.675; H 4.223 -2.980 0.736; H 3.891 -1.241 0.700; C 0.361 3.565 -2.170; C 1.078 2.237 -2.345; C 2.585 2.397 -2.237; O 0.622 1.314 -1.410; H -0.719 3.427 -2.246; H 0.584 3.983 -1.185; H 0.672 4.287 -2.928; H 0.848 1.857 -3.353; H 2.968 3.082 -2.998; H 2.849 2.795 -1.253; H 3.081 1.433 -2.359"}}, {"species": "H2O", "name": "water", "formula": "H2O", "smiles": "O", "spin": "singlet"}, {"species": "Y(OH)(OiPr)2", "name": "hydroxodiisopropoxoyttrium", "formula": "C6H15O3Y", "spin": "singlet", "starts_relaxed": {"by the learned potential": 40, "by DFT, until clearly higher": 3}, "in_PBE0-D3(BJ)": {"bonds_to_the_centre": [{"ligand": "OH", "count": 1, "distances_Å": {"Y–O": 2.029}, "bond_order": 0.9, "relaxed_force_constant_N_per_m": 295, "ligand's_intrinsic_charge_e": -0.5}, {"ligand": "OiPr", "count": 2, "distances_Å": {"Y–O": 2.023}, "bond_order": 0.89, "relaxed_force_constant_N_per_m": 291, "ligand's_intrinsic_charge_e": -0.47}], "angles_degrees": {"O–Y–O": [119, 120, 121]}, "centre's_charge_e": {"intrinsic": 1.44, "Bader": 2.25}, "dipole_moment_D": 0.2, "highest_filled_level_eV": -7.19, "orbital_gap_eV": 5.83, "zero_point_energy_kJ_per_mol": 543.6, "entropy_at_298_K_J_per_mol_K": 536, "strongest_harmonic_infrared_bands_[cm⁻¹,km/mol]": [[265, 150], [604, 257], [1040, 236], [1204, 465], [1230, 201]], "atoms_Å": "Y 0.000 0.000 0.000; O -0.182 -0.740 -1.880; H -0.269 -1.091 -2.759; C 0.766 -3.001 2.815; C -0.342 -1.963 2.770; C -0.316 -1.067 3.997; O -0.239 -1.201 1.611; H 0.675 -3.642 3.695; H 1.740 -2.506 2.852; H 0.734 -3.631 1.925; H -1.305 -2.497 2.756; H 0.635 -0.532 4.048; H -0.437 -1.646 4.915; H -1.119 -0.329 3.947; C -0.564 4.092 0.629; C 0.720 3.279 0.604; C 1.460 3.370 1.928; O 0.442 1.952 0.296; H -1.081 4.015 -0.329; H -1.228 3.716 1.411; H -0.362 5.147 0.827; H 1.370 3.696 -0.181; H 1.716 4.403 2.171; H 0.836 2.970 2.732; H 2.382 2.787 1.890"}}, {"species": "iPrOH", "name": "isopropanol", "formula": "C3H8O", "smiles": "CC(C)O", "spin": "singlet"}], "run_times": ["search over shapes, conformers and spins, with the learned potential OrbMol-v2, 4 runs (3 to 34 atoms): 13 to 155 s each on 4 vCPUs (AMD EPYC).", "PBE0-D3(BJ) relaxations and vibrations, in the DFT code, 2 runs (25 to 34 atoms): 474 to 511 s each on 16 vCPUs (AMD EPYC).", "single points in four functionals, with PBE0's charges and bond orders, in the DFT code, 3 runs (25 to 37 atoms): 133 to 548 s each on 16 vCPUs (AMD EPYC, Intel Xeon).", "PBE0-D3(BJ) relaxations and vibrations, in the DFT code, 2 runs (3 to 12 atoms): 7 to 21 s each on 4 vCPUs (AMD EPYC).", "single points in four functionals, with PBE0's charges and bond orders, in the DFT code, 2 runs (3 to 12 atoms): 13 to 40 s each on 4 vCPUs (AMD EPYC).", "PBE0 single points without and with spin–orbit coupling, in the DFT code, 2 runs (34 to 37 atoms): 38 to 61 s each on 16 vCPUs (AMD EPYC, Intel Xeon).", "CCSD(T) in a triple-zeta basis, and MP2 in a quadruple-zeta one, in the DFT code, 3 runs (25 to 37 atoms): 29 to 82 s each on one H200.", "PBE0 single points without and with spin–orbit coupling, in the DFT code, 2 runs (3 to 12 atoms): 3 to 5 s each on 4 vCPUs (AMD EPYC).", "CCSD(T) in a triple-zeta basis, and MP2 in a quadruple-zeta one, in the DFT code (3 atoms): 3 s on 4 vCPUs (AMD EPYC).", "PBE0 single points without and with spin–orbit coupling, in the DFT code (25 atoms): 31 s on 8 vCPUs (AMD EPYC).", "CCSD(T) in a triple-zeta basis, and MP2 in a quadruple-zeta one, in the DFT code (12 atoms): 17 s on 8 vCPUs (AMD EPYC).", "search for the saddle point, with the learned potential OrbMol-v2 (37 atoms): 1,241 s on 4 vCPUs (AMD EPYC).", "PBE0-D3(BJ) saddle search and vibrations, in the DFT code (37 atoms): 437 s on 16 vCPUs (AMD EPYC)."]}